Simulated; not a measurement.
{"property": "XPS core-level shifts at a defect", "host": "α-quartz SiO₂", "formula": "SiO2", "space_group": "P3_221", "defect": "C on a site of O next to an interstitial F", "symbol": "C_O–F_i(-1)", "charge": -1, "series": ["Core-level shifts of F in α-quartz SiO₂", "Core-level shifts of C in α-quartz SiO₂", "Core-level shifts of the host's atoms around a guest on a site of O next to an interstitial F in α-quartz SiO₂"], "method": "Every value is calculated by DFT, and not measured, in the plane-wave PAW program VASP 6.6.1. The cell has 144 sites, on a lattice from r²SCAN in our DFT code, with one mean-value k-point, a cutoff of 410 eV and the PAW files C, F, O and Si_GW. The start is the lowest state of this charge in an earlier search of many sites, shapes and spins, in r²SCAN and HSE06. Its relaxation is in the meta-GGA r²SCAN, as a closed shell. That state's bonds, charges and core levels are used to choose at most three atoms, within 5.5 Å of the defect. On that structure, r²SCAN, the screened hybrid HSE06 and the GGA PBEsol give each one's binding energy as the difference of two total energies (ΔSCF), without and with a whole core hole. Its electron leaves the cell, the valence electrons relax, and the atoms and the other core electrons are held. The hole has no spin, and there is no spin–orbit coupling. Such an energy holds a constant of the PAW file, so only its shift is given, from a reference in the same supercell. Our own code aligns each cell with the perfect one by its far atoms' core levels, and takes out the potential of a charged defect's images, as Kumagai and Oba's point charges (Phys. Rev. B 89, 195205) in the crystal's calculated static permittivity. Bader charges are from critic2, with the smooth valence density summed in the whole density's basins, so they can differ from all-electron ones. The warm-ups start from neutral atoms' density, which in a charged cell draws a harmless warning from VASP's mixer (BRMIX).", "definitions": "A positive shift is to a higher binding energy. It's that between two peaks of one sample, with one Fermi level, in the limit of few defects. A defect that moves the Fermi level also moves all the peaks together, which isn't counted. A charged defect's own potential is counted, with no screening by free carriers or by a nearby defect of the other sign. The initial-state part is from the Kohn–Sham core level in the ground state, and the screening part is the rest, which is negative where the electrons screen the hole better than at the reference. The final state is the one that an SCF with a closed shell reached, and there are no satellites, widths or intensities. Few atoms lie beside a dilute defect, so a shift doesn't show that its peak could be seen. A small v is a vacancy.", "lab_check": "This method missed its lab check, whose mark was a mean miss of 25%. On 36 shifts of a host's atom with one or two known bonds changed, r²SCAN's mean miss was 0.63 eV, or 56% of the measured shifts' mean size (59% in HSE06 and 52% in PBEsol). Of the 34 that were measured at 0.3 eV or more, it gave 33 the right sign and 1 almost no shift, but it gave the smaller shift of Si–H in silicon the wrong sign. All are lines of O, C, Si, Ge or As, so no metal's line was checked, and none was measured at a lone defect in a bulk crystal. They are of the same bond at a surface, at an interface or in a film, where its strain, screening and charge differ. Our shift was too large in 13 of the 14 where our defect was charged (mostly O–H), and too small in 15 of the 22 where it was neutral. On 6 shifts between two forms of a guest, mostly in heavily doped or implanted samples, r²SCAN's mean miss was 2.55 eV (89%), with every sign right. Most of that miss is from two shifts in SiO₂ between forms of opposite charge, which it made about 2.5 times too large.", "known_error": "In our tests in r²SCAN, a cell about twice as large moved 35 shifts at 16 charged defects by a mean 0.02 eV (1.5% of their mean size) and at most 0.08, and 12 shifts at 6 neutral ones by a mean 0.04 eV (6%) and at most 0.15, at a deep defect in silicon. A cutoff of 600 eV with harder PAW files for the light elements moved 20 shifts by a mean 0.01 eV (0.7%). Like atoms' core levels in the perfect cells differ by up to 0.04 eV, and mostly by under 0.01, so a shift of under 0.1 eV means little. Searching 61 defects again, with three times the random moves, found a lower state at 7 of their 183 stable charges (4%).", "notes": ["In our tests on a few gas molecules, the frozen core of this PAW file for Si made Si 2p shifts about 10% larger than all-electron ΔSCF's in PySCF with bonds to F or Cl, and about 20% with bonds to O."], "lines": [{"line": "F 1s", "atom": "F1", "which": "the defect's own F", "neighbours_in_r²SCAN": "1 C at 1.46 Å", "Bader_charge_in_r²SCAN_e": -0.68, "against": "the line of F_O(+1) in the same crystal", "shift_eV": {"r²SCAN": -6.47, "HSE06": -6.5, "PBEsol": -6.14}, "agreement_between_methods": "The three methods agree on the sign. They span 0.36 eV, or 6% of their mean size.", "parts_in_r²SCAN_eV": {"initial_state": -5.77, "screening": -0.7}, "alignment_and_images_included_in_r²SCAN_eV": -1.41, "reference_sites_in_r²SCAN": [{"neighbours": "2 Si at 1.74 to 1.77 Å", "Bader_charge_e": -0.88}]}, {"line": "C 1s", "atom": "C2", "which": "the defect's own C", "neighbours_in_r²SCAN": "1 F at 1.46 Å and 2 Si at 1.74 Å", "Bader_charge_in_r²SCAN_e": -1.45, "against": "the line of C_Si(0) in the same crystal", "shift_eV": {"r²SCAN": -10.11, "HSE06": -10.23, "PBEsol": -9.6}, "agreement_between_methods": "The three methods agree on the sign. They span 0.63 eV, or 6% of their mean size.", "parts_in_r²SCAN_eV": {"initial_state": -9.21, "screening": -0.9}, "alignment_and_images_included_in_r²SCAN_eV": -0.64, "reference_sites_in_r²SCAN": [{"neighbours": "4 O at 1.39 to 1.40 Å", "Bader_charge_e": 2.32}]}, {"line": "Si 2p", "atom": "Si4", "which": "the Si whose bonds the defect changes most, or one of several such, which is on or near a site of its own, 1.7 Å from the nearest part of the defect", "neighbours_in_r²SCAN": "3 O at 1.64 to 1.66 Å and 1 C at 1.74 Å", "Bader_charge_in_r²SCAN_e": 3.1, "against": "the line of Si in the perfect crystal", "shift_eV": {"r²SCAN": -2.49, "HSE06": -2.47, "PBEsol": -2.39}, "agreement_between_methods": "The three methods agree on the sign. They span 0.10 eV, or 4% of their mean size.", "parts_in_r²SCAN_eV": {"initial_state": -2.13, "screening": -0.36}, "alignment_and_images_included_in_r²SCAN_eV": -0.67, "reference_sites_in_r²SCAN": [{"neighbours": "4 O at 1.61 to 1.62 Å", "Bader_charge_e": 3.23}]}], "structure_in_r²SCAN": {"shape": "One F lies between the sites, with 1 C at 1.46 Å, 5 O at 2.44 to 2.82 Å and 4 Si at 2.49 to 2.90 Å. One C lies on a 2-fold site of O, with 1 F at 1.46 Å and 2 Si at 1.74 Å. Those two atoms are 1.46 Å apart.", "largest_force_eV_per_Å": 0.02, "triplet_above_the_closed_shell_at_this_structure_and_k_point_eV": 2.89, "nearest_and_most_shifted_atoms": {"columns": "atom, x, y and z (Å from the defect's middle), Bader charge (e), and initial-state shift (eV; C 1s, F 1s, O 1s and Si 2p) from its own site in the perfect crystal, or for one of the defect's own atoms from its reference", "rows": ["F1 -0.687 -0.145 -0.205 -0.68 -5.77", "C2 0.688 0.145 0.205 -1.45 -9.21", "Si3 0.648 1.320 1.490 +3.10 -2.07", "Si4 1.775 -1.093 -0.364 +3.10 -2.13", "O5 -2.666 -0.412 -1.605 -1.61 -0.88", "Si6 -1.899 0.929 -2.098 +3.23 -0.73", "O7 -1.817 2.085 -0.967 -1.61 -0.91", "O8 -2.498 -1.760 0.776 -1.61 -0.79", "O9 -0.479 0.607 -2.795 -1.61 -0.89", "O10 0.905 -2.360 -0.936 -1.62 -1.18", "O11 2.134 1.601 2.122 -1.62 -1.01", "O12 -0.016 2.751 0.982 -1.62 -1.22", "O13 2.826 -1.650 0.769 -1.62 -1.26", "O14 -0.300 0.890 2.775 -1.62 -1.28", "O15 2.786 -0.627 -1.589 -1.62 -1.32", "Si16 -3.432 -1.078 -0.350 +3.23 -0.68"]}, "references": {"C_Si(0)": "One C lies on a 4-fold site of Si, with 4 O at 1.39 to 1.40 Å.", "F_O(+1)": "One F lies on a 2-fold site of O, with 2 Si at 1.74 to 1.77 Å."}, "primitive_cell_Å": ["4.9192 0.0000 0.0000", "-2.4596 4.2602 0.0000", "0.0000 0.0000 5.4160"], "supercell_matrix": [[-2, 1, 0], [-2, -3, 0], [2, 1, 2]], "nearest_image_Å": 13}, "run_times": ["r²SCAN relaxation in VASP, with core levels and a triplet's single point, 3 runs (144 to 145 atoms): 675 to 1,459 s each on 16 vCPUs (AMD EPYC, Intel Xeon).", "r²SCAN relaxation of the perfect cell in VASP, with core levels and Bader charges (144 atoms): 271 s on 16 vCPUs (Intel Xeon).", "r²SCAN single point in VASP, and its Bader charges in critic2, 4 runs (144 to 145 atoms): 191 to 215 s each on 16 vCPUs (AMD EPYC).", "r²SCAN single points without a core hole and with each, in VASP, from a semilocal warm-up, 5 runs (144 to 145 atoms): 193 to 596 s each on 16 vCPUs (AMD EPYC, Intel Xeon).", "HSE06 single point without a core hole, in VASP, from a semilocal warm-up, 4 runs (144 to 145 atoms): 494 to 608 s each on 16 vCPUs (AMD EPYC).", "HSE06 single point with a core hole, in VASP, from a semilocal warm-up, 7 runs (144 to 145 atoms): 548 to 1,044 s each on 16 vCPUs (AMD EPYC).", "PBEsol single points without a core hole and with each, in VASP, from a semilocal warm-up, 5 runs (144 to 145 atoms): 118 to 279 s each on 16 vCPUs (AMD EPYC, Intel Xeon).", "PBEsol single point without a core hole, in VASP, from a semilocal warm-up (144 atoms): 74 s on 16 vCPUs (Intel Xeon)."]}